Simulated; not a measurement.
{"formula": "Sc4Mo2In3C3", "space_group": "C2/c", "property": "orbital make-up of the electronic states", "method": {"name": "r²SCAN, with Löwdin's projections of the states", "program": "our DFT code", "known_error": "In our tests on 61 crystals, our DFT code and VASP agreed within 0.05 eV on a centre and 1 point on a share nine times in ten, but another choice of orbitals often changes a share by 10 to 60% of itself, and typically moves a centre by 0.1 eV, or by 0.3 for an early metal's d and 0.7 for a metal's p."}, "notes": ["Our DFT code projects the states on free atoms' orbitals, made orthogonal by Löwdin's method, and our own script averages over energy, so counts and shares are approximate.", "A shell's centre is the mean energy of the middle 80% of its filled states, over all its element's atoms, and its marks are the means around their 10% and 90% points. Its count includes its share of the bonds, so a formally empty shell has one too.", "Energies are from the Fermi level, and states are counted down to −17 eV. A shell may have gaps between its marks, so its centre is a mean and needn't be a level. Weight in a distant band can pull a mark far out, and the centre too.", "Densities of states are of both spins, and are converged to about 5%, except beside narrow peaks and in dips. Those at the Fermi level are averaged over about 0.1 eV, so beside a steep edge they take in its tail.", "The rest of the states lies in shells that aren't named, such as most elements' outer s, or in no orbital, as between the atoms. Most metals' empty p shells aren't projected on, so their neighbours' counts and shares take in part of that weight.", "The d shell of Sc is wide enough to take in part of the neighbours' states, so its weight in the filled states and at the Fermi level can be too high.", "These states are calculated without spin–orbit coupling, which would split In 5p."], "values": {"filled_shells": {"Sc 3d": {"electrons_per_atom": 1.8, "centre_eV": -2.28, "lower_mark_eV": null, "upper_mark_eV": -0.4}, "Mo 4d": {"electrons_per_atom": 5.1, "centre_eV": -2.86, "lower_mark_eV": null, "upper_mark_eV": -0.7}, "In 5s": {"electrons_per_atom": 1.2, "centre_eV": -5.4, "lower_mark_eV": -8.2, "upper_mark_eV": -2.0}, "In 5p": {"electrons_per_atom": 2.3, "centre_eV": -2.61, "lower_mark_eV": null, "upper_mark_eV": -0.7}, "C 2p": {"electrons_per_atom": 3.3, "centre_eV": -3.52, "lower_mark_eV": -4.8, "upper_mark_eV": -1.8}}, "states_at_the_fermi_level_per_eV_per_atom": 0.34, "mean_states_per_eV_per_atom_in_ranges_from_the_fermi_level": {"−1.5 to 0 eV": 0.59, "−0.3 to 0 eV": 0.36, "0 to 0.3 eV": 0.34, "0 to 1.5 eV": 0.41}, "shares_at_the_fermi_level_percent": {"Sc 3d": 36, "Mo 4d": 32, "In 5p": 16, "C 2p": 8, "In 5s": 4, "the rest": 4}, "states_at_the_fermi_level_per_eV_per_atom_of_its_element": {"Sc 3d": 0.37, "Mo 4d": 0.65, "In 5s": 0.054, "In 5p": 0.21, "C 2p": 0.1}}, "structure": {"cell": {"a": 9.756, "b": 5.674, "c": 14.82, "beta": 102.97}, "sites": [["Sc", "8f", 0.1123, 0.0732, 0.0859], ["Sc", "8f", 0.2163, 0.0892, 0.4139], ["Mo", "8f", 0.0644, 0.4124, 0.9304], ["In", "4e", 0, 0.8857, 0.25], ["In", "8f", 0.1518, 0.4305, 0.2479], ["C", "4c", 0.25, 0.25, 0], ["C", "8f", 0.0789, 0.2629, 0.4999]], "relaxed_in": "r²SCAN", "starting_structure": "a calculated one from the Open Quantum Materials Database"}, "ground_state": {"method": "r²SCAN", "program": "our DFT code", "energy_above_hull_meV_per_atom": 0, "magnetic_order": "none"}, "notes_on_the_results": {"notes": ["Part of Sc 3d lies far down, among the s bands, which pull its lower mark down to −7.2 eV, so that isn't given as a value.", "Part of Mo 4d lies far down, among the s bands, which pull its lower mark down to −6.7 eV, so that isn't given as a value.", "Part of In 5p lies far down, among the s bands, which pull its lower mark down to −6.7 eV, so that isn't given as a value.", "Within 1.5 eV of the Fermi level the density of states, per eV and atom and averaged over about 0.1 eV, is highest (0.86) at −1.40 eV. It stays above half of that from −1.63 to −0.38 eV, which reaches beyond those 1.5 eV. Within 1.5 eV of the Fermi level it is lowest (0.28) at +0.75 eV."]}, "run_times": {"this_property": ["Our DFT code, r²SCAN single point with density of states (24 atoms, 8×8×8 k-mesh, 14×14×14 k-mesh for the density of states): 3.6 min on 16 vCPUs (AMD EPYC)."]}}